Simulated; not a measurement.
{"formula": "Li4NiPdO6", "space_group": "C2", "property": "refractive index and optical absorption", "method": {"name": "r²SCAN+U by independent particles, moved to HSE06's gap, without excitons, local fields, phonons or spin–orbit coupling", "program": "dft"}, "notes": ["The onsets share the error of HSE06's gap. In our tests on eight compounds of Cr, Fe, Co or Ni without moments, HSE06's gap was always wider than the measured one, by 0.5 to 2.3 eV, about as much as it lay above plain r²SCAN's.", "Coordinates of k are in the reciprocal axes of the conventional cell.", "The remaining notes are on the crystal's structure and ground state.", "In a compound of low-spin Fe, Co or Ni without moments, the gap in r²SCAN+U can be too wide as well as too narrow."], "caution": "Some of these results are doubtful; see the notes after them.", "structure": {"cell": {"a": 4.979, "b": 8.624, "c": 5, "beta": 109.42}, "sites": [["Li", "2a", 0, 0, 0], ["Li", "2a", 0, 0.3283, 0], ["Li", "2a", 0, 0.6749, 0], ["Li", "2b", 0, 0.1664, 0.5], ["Ni", "2b", 0, 0.8334, 0.5], ["Pd", "2b", 0, 0.5001, 0.5], ["O", "4c", 0.2248, 0.6754, 0.73], ["O", "4c", 0.2362, 0.8381, 0.2745], ["O", "4c", 0.2386, 0.9861, 0.7286]], "relaxed_in": "r²SCAN+U (U = 2.4 eV on Ni)", "starting_structure": "a calculated one from the Open Quantum Materials Database"}, "values": {"refractive_index_at_long_wavelengths": 2.49, "electronic_permittivity": 6.2, "refractive_index_at_589_nm": 2.69, "refractive_index_at_589_nm_by_polarisation": {"perpendicular to the ab plane": 2.52, "along b": 2.76, "along a": 2.78}, "birefringence_at_long_wavelengths": 0.209, "birefringence_at_589_nm": 0.258, "abbe_number": 8.5, "onset_of_direct_absorption_at_1_per_μm_eV": 3.0, "onset_above_band_gap_eV": 0.29, "onset_of_direct_absorption_at_10_per_μm_eV": 3.1, "direct_absorption_at_589_nm_per_μm": 0, "efficiency_of_an_ideal_solar_cell_0.5_μm_thick_by_direct_absorption_percent": 4.0}, "ground_state": {"method": "r²SCAN+U", "program": "dft", "energy_above_hull_meV_per_atom": 4, "magnetic_order": "none"}, "notes_on_the_results": {"notes": ["The shift to HSE06's gap, of 1.35 eV, is probably set by d or f levels. It would then be false for the other transitions, and this spectrum far from the real one.", "Every transition is moved up by 1.35 eV, which makes the least direct gap 3.00 eV, as in HSE06. The band gap in HSE06 is 2.72 eV, and without phonons nothing is absorbed between the two.", "The transition across r²SCAN+U's least direct gap, at a point near k = (0.13, 1, 0.41), is weak: its Kane energy 2|p|²/m is 0.09 eV, as a mean over polarisations. The first transition at that point whose mean Kane energy is 1 eV or more lies 2.17 eV higher. But absorption is strong just above that gap, so the transition across the least direct gap doesn't describe the edge.", "The polarisations' onsets lie close together: their spread, from where one reaches 1 per μm to where all do, is 0.07 eV.", "Up to 10 eV, the mean ε₂, smoothed by 0.1 eV, has peaks of 4.8 at 3.4 eV, 13 at 5.5 eV, 2.0 at 7.5 eV and 2.2 at 8.5 eV.", "Sunlight (AM1.5G) offers 3.8 mA/cm² above the band gap of 2.72 eV, of which a film 500 nm thick on a mirror, with no reflection at its front, absorbs 1.8 by direct transitions. With only the radiative loss of a perfect absorber with that gap, a film's efficiency would be 4.0%.", "If this gap lies between the filled and the empty d levels of Ni, HSE06 may overstate it, since in pyrite it sets such levels over 1 eV farther apart than GW does (Zhang and Jiang, 2021, Front. Chem. 9, 747972). The onsets would then be too high, and the index too low."], "on_the_method": {"known_error": "In our test on pyrite, in which so large a shift was set by d levels, this method put the edge of absorption over 1 eV too high."}}, "run_times": {"this_property": ["HSE06 single point with band energies (12 atoms, 180 k-points, bands at 8 k-points): 36 s on 16 vCPUs (Intel Xeon).", "r²SCAN+U single point with independent-particle optics (12 atoms, 448 k-points, 80 bands, k·p interpolation between the k-points): 2.0 min on 4 vCPUs (Intel Xeon).", "r²SCAN+U single point with independent-particle optics (12 atoms, 448 k-points, 1 k-point for the optics, 26 empty bands): 98 s on 4 vCPUs (Intel Xeon).", "Together these used 24 vCPU-minutes."]}}